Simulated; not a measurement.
{"formula": "ScNi2", "space_group": "Fd-3m", "property": "relaxed structure and ground state", "method": {"name": "HSEsol", "program": "dft", "in_general": "The crystal is relaxed with density functional theory in a plane-wave PAW code, using HSEsol, a hybrid of PBEsol with a quarter of exact exchange at short range, with spin. DFT starts from a learned potential's guess (PET-MAD or PET-OMat) where that lies near the starting structure, and from the starting structure too where the guess goes far. A few collinear magnetic orders are tried wherever a moment survives, and the relaxation keeps the starting symmetry unless such an order lowers it. All this is at 0 K, for perfectly ordered crystals, without zero-point energy, spin–orbit coupling, a Hubbard U or long-range dispersion forces. Here r²SCAN relaxes each crystal first and searches its magnetic orders. HSEsol then relaxes it again on a coarser k-mesh, and its energy is corrected to the usual mesh by the change that r²SCAN shows between the two. In HSE06, where we tested it, that leaves an error of about 2 meV per atom in an insulator, and up to 20 in a metal. Where both functionals give a crystal no moments and a gap of over 0.15 eV, and r²SCAN shows that the coarser mesh displaces its structure, that is corrected in the same way.", "caveats": ["Elemental Ni's magnetic order and energy are in doubt, since its d orbitals have several states. In our tests in HSE06, a ferromagnet of lower symmetry lay 0.05 eV per atom below the cubic one that was compared.", "HSEsol keeps HSE06's screening length, which HSE06's authors chose partly by its agreement with 13 solids' measured band gaps."]}, "notes": ["HSEsol began from r²SCAN's result, and ran on a coarser k-mesh. Its energy is corrected to the usual mesh by the change that r²SCAN shows between the two, which in a metal leaves it uncertain by 5 to 20 meV per atom.", "Elemental Ni's magnetic order and energy are in doubt, since its d orbitals have several states. In our tests in HSE06, a ferromagnet of lower symmetry lay 0.05 eV per atom below the cubic one that was compared."], "values": {"volume_Å3_per_atom": 13.08, "density_g_per_cm3": 6.87, "formation_energy_eV_per_atom": -0.462, "band_gap_eV": 0.0, "magnetic_order": "ferrimagnetic", "net_spin_moment_μB_per_formula_unit": 0.08, "largest_atomic_spin_moment_μB": 0.2}, "structure": {"origin_choice": 2, "cell": {"a": 6.796}, "sites": [["Sc", "8a", 0.125, 0.125, 0.125], ["Ni", "16d", 0.5, 0.5, 0.5]], "relaxed_in": "HSEsol", "starting_structure": "a measured one from the Crystallography Open Database", "before_relaxation": {"space_group": "Fd-3m", "origin_choice": 2, "cell": {"a": 6.906}, "sites": [["Sc", "8a", 0.125, 0.125, 0.125], ["Ni", "16d", 0.5, 0.5, 0.5]]}}, "measured": ["Measured at an unlisted temperature: a = 6.906 Å (Izvestiya Akademii Nauk SSSR, Metally, page 203, 1984; COD 1522484). The relaxed volume is 4.7% smaller."], "notes_on_the_results": {"notes": ["Relaxed ScNi₂: space group Fd-3m, 6 atoms in the primitive cell, 13.08 Å³ per atom, 6.87 g/cm³", "Neighbours: Sc has 12 Ni at 2.82 Å and 4 Sc at 2.94 Å. Ni has 6 Ni at 2.40 Å and 6 Sc at 2.82 Å [icosahedron].", "Formation energy: −0.462 eV per atom, from hcp Sc (space group P6_3/mmc, ferromagnetic in the lowest state that our search found in HSEsol, unlike the real metal) and ferromagnetic fcc Ni (space group Fm-3m).", "Magnetism: ferrimagnetic, with a net moment of 0.08 μB per formula unit (μ₀M = 0.023 T). Spins are parallel out to 2.40 Å, and opposed in all of the Ni–Sc pairs at 2.82 Å and in none of the Sc–Sc pairs at 2.94 Å. The moments within atomic spheres, whose radii are about 0.4 of each atom's shortest bond and so grow with it, are Sc 0.20, Ni −0.20 μB. r²SCAN gives smaller moments or none. These came from a start with parallel high spins in HSEsol, which ended 10 meV per atom below its run from r²SCAN's state, before any atom moved. Opposed spins of that size weren't tried, so they may lie lower.", "r²SCAN had relaxed the crystal to 13.38 Å³ per atom.", "Band gap (HSEsol): none, so it is a metal."]}, "run_times": {"this_calculation": ["r²SCAN single point, 11 runs (6 atoms): from 3 s (5×5×5 k-mesh) to 8 s (10×10×10 k-mesh, spin-polarised) on 4 vCPUs (AMD EPYC), summing to 53 s.", "r²SCAN relaxation, 2 runs (6 atoms, 8×8×8 k-mesh, spin-polarised, 4 steps): 9 to 10 s each on 4 vCPUs (AMD EPYC).", "HSEsol single point, 3 runs (6 atoms, 5×5×5 k-mesh): from 11 s to 96 s (spin-polarised) on 16 vCPUs, summing to 2.6 min.", "HSEsol relaxation, 2 runs (6 atoms, 5×5×5 k-mesh, 4 steps): 28 s and 6.2 min (spin-polarised) on 16 vCPUs (AMD EPYC).", "Together these used 2.6 vCPU-hours."]}}